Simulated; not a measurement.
{"formula": "Mn3Pt4Au", "space_group": "Pmmm", "property": "Mössbauer parameters", "of": {"nucleus": "197Au"}, "method": {"name": "r²SCAN", "program": "dft", "known_error": "Those of linear gold(I) were 11 to 38% too small, and those of square-planar gold(III) up to 1.9 mm/s off, most of all where the measured one is near zero. These runs use the DFT code's usual PAW data, as the ground state did."}, "notes": ["The hyperfine field rests on the calculated magnetic order, leaves out its orbital and dipolar parts, which can be as large, and isn't given as a value. It has hardly been tested at this nucleus, and may be several times off.", "Spin–orbit coupling is left out, which can move the gradients at and beside Pt and Au. In our tests it moved some heavy elements' by next to nothing, and Bi's in Bi₂Se₃ by over half.", "The gradients are those of the magnetic state, whose order, uneven filling of the orbitals or slight distortion can give a site a gradient or an asymmetry that the structure's symmetry forbids.", "The remaining notes are on the crystal's structure and ground state.", "r²SCAN can give a metal moments that are too large, or that the real one lacks, and can choose the wrong order.", "r²SCAN's large moments on Mn made several metals' volumes over 5% too large in our tests."], "structure": {"cell": {"a": 3.779, "b": 4.005, "c": 8.012}, "sites": [["Mn", "1a", 0, 0, 0], ["Mn", "2r", 0, 0.5, 0.2504], ["Pt", "1f", 0.5, 0.5, 0], ["Pt", "1h", 0.5, 0.5, 0.5], ["Pt", "2s", 0.5, 0, 0.2403], ["Au", "1c", 0, 0, 0.5]], "relaxed_in": "r²SCAN", "starting_structure": "a calculated one from the Alexandria database"}, "values": {"sites": {"Au": {"isomer_shift_mm_per_s": null, "quadrupole_splitting_mm_per_s": 0.9, "Vzz_1e21_V_per_m2": 8.12, "asymmetry": 0.55, "Vzz_axis": "along c", "contact_hyperfine_field_T": null}}}, "ground_state": {"method": "r²SCAN", "program": "dft", "energy_above_hull_meV_per_atom": 10, "magnetic_order": "ferrimagnetic"}, "notes_on_the_results": {"notes": ["The parameters are for atoms at rest. Velocities are for the γ ray of 77.3 keV. The splitting has the sign of eQVzz, for the ground level's tabulated quadrupole moment Q of +547 mb (Stone, IAEA, INDC(NDS)-0833, 2021).", "At Au the isomer shift comes out as +1.54 mm/s.", "At Au the calculation gives a contact hyperfine field of −23.7 T, counted as positive along the crystal's net spin moment.", "By Löwdin's projections in the DFT code, Au's d orbitals hold 9.66 electrons, and dxy + dx²−y² − (dxz + dyz)/2 − dz² is −0.02, with z along the axis of Vzz. These counts move charge from anions to cations, so they compare only between sites with like neighbours, and to about 0.03 electron. A positive imbalance makes Vzz more positive, but uneven p orbitals, which aren't counted, often outweigh it.", "The isomer shift is against a source in Pt, from the density at the nucleus by a straight line that is fitted to the measured shifts of 12 sites. It misses those by nearly a fifth of their range, so the shift isn't given as a value."]}, "run_times": {"this_property": ["r²SCAN single point with electric field gradients (8 atoms, 3,000 k-points, spin-polarised): 2.1 min on 16 vCPUs (Intel Xeon).", "r²SCAN single point with electric field gradients on a coarser k-mesh as a check (8 atoms, 1,560 k-points, spin-polarised): 1.7 min on 16 vCPUs (Intel Xeon).", "r²SCAN single point (8 atoms, 648 k-points, spin-polarised): 49 s on 16 vCPUs (AMD EPYC).", "Together these used 74 vCPU-minutes."]}}